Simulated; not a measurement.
{"material": "amorphous Y₀.₈Zr₀.₂O₁.₆ on GaSb", "family": "amorphous insulators on silicon, germanium and other cubic channels", "design": {"channel": "GaSb", "host": "Y", "guest": "Zr", "share": 0.2, "nitrogen": 0}, "what": "one periodic stack of amorphous Y₀.₈Zr₀.₂O₁.₆ and GaSb(001), with two interfaces", "formula": "Ga48Y44Zr11O100Sb40", "method": "A stack is periodic, with two abrupt interfaces on GaSb(001), and has no native oxide, interlayer, hydrogen or fixed charge. Both of the channel's faces end in Ga. The insulator has just enough extra anions to take the electrons of the faces' cut bonds. The insulator was melted and quenched between the faces by the learned potential PET-MAD, with every mass set to 25 u, under restraints that keep the channel whole, its back bonds free of anions, the anions apart and the film unpolarised. Then r²SCAN relaxed it for up to about eight steps at one k-point, with the channel's inner planes held, and lined up the two sides by the potentials at their atoms. The insulator's edges are medians over 6 cells of the glass alone, which PET-MAD quenched and r²SCAN relaxed. They are from PBE0 with 1/ε∞ of exact exchange, in one snapshot of PET-MAD's zero-point and 300 K vibrations. The channel's edges are HSE06's at r²SCAN's lattice, with the valence edge raised as spin–orbit coupling raises r²SCAN's. The code is our DFT code, but for the channel's lattice and spin–orbit shift and the glass's ε∞, which are VASP's.", "check_against_measurements": {"summary": "This method failed its check, against internal photoemission from one group on 12 channels and photoemission from seven groups on silicon. Between channels, a change in the insulator's conduction edge over the channel's valence edge was 0.68 eV off (root mean square), where 0.5 was allowed and predicting no change gives 0.70. A change of insulator was 0.69 eV off for electrons, against 0.64, and 0.87 for holes, against 0.92. Without silica, both were about twice as far off as predicting no change. Against internal photoemission, the conduction edges of insulators other than silica lay 0.5 eV too low on silicon, on average, and 0.5 eV too high on germanium. Barriers for holes were 0.7 eV too high on average, and Al₂O₃'s and HfO₂'s on silicon 0.9 to 2.3 eV too high. Nine of the alloy channels weren't compared, SiGe among them. The channel's gap, which the barrier for electrons subtracts, is unchecked, as are the density, the permittivity and the bonds.", "properties": {}}, "caveats": ["The potential feels no long-range field, and it sets where the ions near the interface end up, and so the interface's dipole. Melting eight pairs again in r²SCAN moved their mean barriers by up to 0.7 eV, and the standard errors leave that out.", "A stack has a gap if r²SCAN gives it over 0.3 eV at its one k-point. The others are averaged in, and the mean is unsound if they are the majority.", "By our own rule, a cell is partly crystallised if its cations' strongest Bragg peak is over half a perfect crystal's. Glassy ones have 0.15 to 0.4 of it, and some lie between.", "The hybrid's gaps of these glasses can miss those of real films by about 2 eV either way. Silica's is 9.9 eV against a measured 8.9 (Afanas'ev and Stesmans, 2000)."], "this_stack": {"electron_barrier_ev": 1.93, "hole_barrier_ev": 3.16, "r2scan_gap_at_one_k_point_ev": 1.098}, "mean_of_all_stacks": {"electron_barrier_ev": 1.98, "hole_barrier_ev": 3.11, "percent_with_a_gap": 100.0}, "partly_crystallised": false, "strongest_bragg_peak_of_the_cations": 0.248, "mean_atom_of_the_channel_faces": {"bonds_to_insulator_anions": 2.062, "bonds_to_insulator_cations": 0.062, "bonds_along_the_face": 0.0, "share_with_under_four_bonds": 0.0}, "largest_force_left_ev_angstrom": 0.056, "quench_ps": 13.8, "structure_from_learned_potential": {"lattice_angstrom": [[12.272, 0.0, 0.0], [0.0, 12.272, 0.0], [0.0, 0.0, 32.867]], "sites_fractional": [["Ga", 0.9546, 0.9672, 0.4891], ["Ga", 0.3115, 0.2586, 0.4735], ["Ga", 0.0372, 0.5005, 0.467], ["Ga", 0.2044, 0.7333, 0.4741], ["Ga", 0.5525, 0.0136, 0.4693], ["Ga", 0.7372, 0.2291, 0.4507], ["Ga", 0.4955, 0.492, 0.4618], ["Ga", 0.7868, 0.7474, 0.4668], ["Sb", 0.1481, 0.3574, 0.4259], ["Sb", 0.389, 0.1078, 0.4242], ["Sb", 0.1105, 0.882, 0.4271], ["Sb", 0.3652, 0.6325, 0.425], ["Sb", 0.6302, 0.3841, 0.4145], ["Sb", 0.8906, 0.1061, 0.4221], ["Sb", 0.6403, 0.8626, 0.4229], ["Sb", 0.8947, 0.6138, 0.4176], ["Ga", 0.004, 0.2467, 0.3762], ["Ga", 0.2462, 0.9949, 0.3771], ["Ga", 0.0071, 0.755, 0.3739], ["Ga", 0.2513, 0.4992, 0.3754], ["Ga", 0.4981, 0.2477, 0.3743], ["Ga", 0.7541, 0.9983, 0.374], ["Ga", 0.4989, 0.7483, 0.3758], ["Ga", 0.757, 0.5061, 0.3712], ["Sb", 0.125, 0.125, 0.3267], ["Sb", 0.375, 0.375, 0.3267], ["Sb", 0.125, 0.625, 0.3267], ["Sb", 0.375, 0.875, 0.3267], ["Sb", 0.625, 0.125, 0.3267], ["Sb", 0.875, 0.375, 0.3267], ["Sb", 0.625, 0.625, 0.3267], ["Sb", 0.875, 0.875, 0.3267], ["Ga", 0.0, 0.0, 0.28], ["Ga", 0.25, 0.25, 0.28], ["Ga", 0.0, 0.5, 0.28], ["Ga", 0.25, 0.75, 0.28], ["Ga", 0.5, 0.0, 0.28], ["Ga", 0.75, 0.25, 0.28], ["Ga", 0.5, 0.5, 0.28], ["Ga", 0.75, 0.75, 0.28], ["Sb", 0.125, 0.375, 0.2334], ["Sb", 0.375, 0.125, 0.2334], ["Sb", 0.125, 0.875, 0.2334], ["Sb", 0.375, 0.625, 0.2334], ["Sb", 0.625, 0.375, 0.2334], ["Sb", 0.875, 0.125, 0.2334], ["Sb", 0.625, 0.875, 0.2334], ["Sb", 0.875, 0.625, 0.2334], ["Ga", 0.0, 0.25, 0.1867], ["Ga", 0.25, 0.0, 0.1867], ["Ga", 0.0, 0.75, 0.1867], ["Ga", 0.25, 0.5, 0.1867], ["Ga", 0.5, 0.25, 0.1867], ["Ga", 0.75, 0.0, 0.1867], ["Ga", 0.5, 0.75, 0.1867], ["Ga", 0.75, 0.5, 0.1867], ["Sb", 0.125, 0.125, 0.14], ["Sb", 0.375, 0.375, 0.14], ["Sb", 0.125, 0.625, 0.14], ["Sb", 0.375, 0.875, 0.14], ["Sb", 0.625, 0.125, 0.14], ["Sb", 0.875, 0.375, 0.14], ["Sb", 0.625, 0.625, 0.14], ["Sb", 0.875, 0.875, 0.14], ["Ga", 0.0002, 0.9997, 0.0949], ["Ga", 0.2474, 0.2547, 0.091], ["Ga", 0.9975, 0.507, 0.0884], ["Ga", 0.2483, 0.7521, 0.0931], ["Ga", 0.4946, 0.0053, 0.0891], ["Ga", 0.7483, 0.251, 0.0947], ["Ga", 0.4969, 0.5021, 0.0962], ["Ga", 0.7523, 0.7481, 0.0908], ["Sb", 0.1352, 0.388, 0.0404], ["Sb", 0.3616, 0.1362, 0.038], ["Sb", 0.122, 0.8787, 0.0447], ["Sb", 0.3779, 0.6251, 0.0482], ["Sb", 0.6134, 0.3747, 0.0506], ["Sb", 0.8766, 0.127, 0.052], ["Sb", 0.6235, 0.8733, 0.0442], ["Sb", 0.8711, 0.6322, 0.037], ["Ga", 0.0089, 0.2447, 0.0048], ["Ga", 0.1931, 0.0458, 0.9955], ["Ga", 0.9734, 0.797, 0.9907], ["Ga", 0.287, 0.4971, 0.9916], ["Ga", 0.4682, 0.2969, 0.9971], ["Ga", 0.7748, 0.9806, 0.0045], ["Ga", 0.5189, 0.7255, 0.9993], ["Ga", 0.7033, 0.515, 0.0019], ["O", 0.1578, 0.0944, 0.7596], ["Zr", 0.6364, 0.9041, 0.6871], ["O", 0.8919, 0.3243, 0.7293], ["O", 0.1051, 0.2826, 0.7005], ["Y", 0.7165, 0.4608, 0.8107], ["Y", 0.2383, 0.8044, 0.9542], ["Y", 0.8428, 0.9044, 0.7514], ["O", 0.1602, 0.9921, 0.6805], ["Y", 0.8648, 0.3854, 0.9149], ["Zr", 0.4412, 0.3743, 0.5414], ["O", 0.7553, 0.4283, 0.5681], ["O", 0.3081, 0.8022, 0.8943], ["O", 0.8896, 0.9153, 0.976], ["O", 0.5381, 0.403, 0.7989], ["O", 0.4811, 0.1053, 0.7871], ["O", 0.7074, 0.776, 0.5845], ["O", 0.9419, 0.0065, 0.886], ["O", 0.7106, 0.4959, 0.7404], ["O", 0.3514, 0.2653, 0.7469], ["Zr", 0.0493, 0.6932, 0.7231], ["O", 0.7361, 0.0732, 0.9625], ["O", 0.8957, 0.8227, 0.5001], ["Y", 0.1753, 0.1639, 0.6543], ["Y", 0.6838, 0.781, 0.8369], ["O", 0.1588, 0.4854, 0.6123], ["Zr", 0.6314, 0.1359, 0.9208], ["Y", 0.224, 0.9318, 0.562], ["O", 0.9338, 0.7128, 0.5868], ["O", 0.0114, 0.8674, 0.7317], ["Y", 0.0623, 0.5913, 0.9152], ["O", 0.5501, 0.8931, 0.8359], ["O", 0.511, 0.7079, 0.5713], ["Y", 0.5731, 0.3858, 0.909], ["O", 0.0041, 0.7412, 0.6636], ["O", 0.4223, 0.7649, 0.9586], ["O", 0.5412, 0.012, 0.918], ["O", 0.9253, 0.9984, 0.6093], ["O", 0.6953, 0.013, 0.598], ["O", 0.1524, 0.0778, 0.593], ["Zr", 0.3197, 0.4569, 0.628], ["O", 0.3479, 0.5083, 0.7647], ["Y", 0.3879, 0.6235, 0.9085], ["O", 0.0226, 0.2493, 0.5339], ["Y", 0.4533, 0.5668, 0.8162], ["O", 0.625, 0.6332, 0.9773], ["O", 0.8859, 0.4933, 0.798], ["O", 0.7809, 0.2714, 0.5025], ["O", 0.8542, 0.0791, 0.7619], ["O", 0.6742, 0.5611, 0.6246], ["O", 0.0368, 0.4323, 0.8748], ["O", 0.675, 0.0784, 0.6873], ["Y", 0.9047, 0.1079, 0.939], ["O", 0.5537, 0.2479, 0.9543], ["O", 0.6635, 0.8521, 0.7479], ["Y", 0.848, 0.1039, 0.834], ["O", 0.2873, 0.2893, 0.6126], ["O", 0.4012, 0.4144, 0.9698], ["O", 0.5737, 0.983, 0.5234], ["Y", 0.0024, 0.9254, 0.6647], ["O", 0.4772, 0.4999, 0.8795], ["O", 0.5668, 0.2367, 0.8691], ["O", 0.1814, 0.6405, 0.6906], ["O", 0.8733, 0.6691, 0.7255], ["O", 0.3369, 0.6262, 0.6193], ["O", 0.463, 0.7195, 0.7729], ["Y", 0.5562, 0.8865, 0.5791], ["Y", 0.1441, 0.6684, 0.6282], ["O", 0.5225, 0.2451, 0.6489], ["O", 0.0574, 0.7602, 0.9442], ["Y", 0.4797, 0.8655, 0.8963], ["O", 0.0478, 0.5344, 0.7453], ["O", 0.8395, 0.1993, 0.5817], ["O", 0.6461, 0.624, 0.8075], ["Y", 0.3651, 0.6356, 0.5516], ["Y", 0.1622, 0.3379, 0.567], ["O", 0.8358, 0.8922, 0.8182], ["O", 0.5714, 0.7132, 0.8901], ["O", 0.167, 0.7343, 0.7682], ["Y", 0.0515, 0.5277, 0.814], ["O", 0.9133, 0.2828, 0.9644], ["Zr", 0.8765, 0.4964, 0.7339], ["Y", 0.4813, 0.1496, 0.7049], ["Y", 0.2151, 0.3892, 0.7385], ["Zr", 0.7964, 0.0937, 0.6422], ["O", 0.3061, 0.9403, 0.7961], ["O", 0.313, 0.626, 0.8484], ["O", 0.6372, 0.1367, 0.4739], ["O", 0.7826, 0.18, 0.8925], ["O", 0.4219, 0.365, 0.4777], ["O", 0.3048, 0.4638, 0.553], ["Y", 0.7501, 0.2109, 0.7292], ["O", 0.2651, 0.7699, 0.5245], ["O", 0.769, 0.2614, 0.6566], ["Y", 0.9503, 0.8351, 0.8681], ["Y", 0.945, 0.6496, 0.5278], ["O", 0.4798, 0.4492, 0.6001], ["O", 0.142, 0.3733, 0.7999], ["O", 0.0642, 0.6748, 0.8558], ["Y", 0.2987, 0.1308, 0.7945], ["Zr", 0.5649, 0.2378, 0.8066], ["O", 0.3487, 0.1028, 0.6608], ["O", 0.0493, 0.2563, 0.613], ["Y", 0.0084, 0.1783, 0.7466], ["O", 0.0736, 0.1239, 0.9778], ["O", 0.5153, 0.5222, 0.5184], ["Y", 0.4181, 0.1657, 0.6032], ["O", 0.1138, 0.905, 0.853], ["Y", 0.3373, 0.9228, 0.6564], ["O", 0.2042, 0.8352, 0.6149], ["Y", 0.7226, 0.617, 0.9169], ["Zr", 0.0026, 0.1122, 0.5683], ["Y", 0.1313, 0.0453, 0.8907], ["O", 0.5515, 0.2558, 0.5636], ["O", 0.8118, 0.9228, 0.6779], ["O", 0.8958, 0.4974, 0.67], ["O", 0.5165, 0.8503, 0.6447], ["O", 0.9648, 0.468, 0.5174], ["Y", 0.6398, 0.3611, 0.6185], ["O", 0.0285, 0.1996, 0.897], ["Zr", 0.0876, 0.2807, 0.85], ["Y", 0.8276, 0.6601, 0.6511], ["O", 0.4962, 0.5904, 0.7025], ["Y", 0.6967, 0.1234, 0.5394], ["O", 0.7244, 0.2337, 0.8015], ["O", 0.6738, 0.7334, 0.679], ["O", 0.9795, 0.2072, 0.8138], ["O", 0.8042, 0.7412, 0.883], ["Y", 0.5336, 0.6615, 0.6416], ["O", 0.1018, 0.6271, 0.4907], ["O", 0.3127, 0.2516, 0.5306], ["O", 0.9352, 0.1247, 0.6794], ["Y", 0.4755, 0.4137, 0.7308], ["O", 0.3183, 0.8369, 0.7129], ["O", 0.2146, 0.1706, 0.8515], ["O", 0.3883, 0.9823, 0.5872], ["O", 0.4983, 0.9724, 0.7119], ["Y", 0.4747, 0.9058, 0.7757], ["O", 0.0646, 0.9868, 0.5283], ["O", 0.8995, 0.5526, 0.9297], ["Y", 0.9462, 0.3215, 0.662], ["Y", 0.185, 0.9211, 0.7448], ["O", 0.7223, 0.4569, 0.8765], ["O", 0.2203, 0.9781, 0.9455], ["Y", 0.2219, 0.7771, 0.834], ["O", 0.3323, 0.4309, 0.6865], ["O", 0.7105, 0.4446, 0.9523], ["Y", 0.8392, 0.8776, 0.5695], ["Zr", 0.8716, 0.337, 0.5426], ["O", 0.585, 0.2665, 0.7378], ["O", 0.2364, 0.5889, 0.948], ["Y", 0.3324, 0.6648, 0.7286], ["Y", 0.6316, 0.6636, 0.7401], ["O", 0.7705, 0.6485, 0.5094], ["Y", 0.6609, 0.6015, 0.558], ["O", 0.8541, 0.0293, 0.5274]]}, "structure_after_r2scan": {"lattice_angstrom": [[12.272, 0.0, 0.0], [0.0, 12.272, 0.0], [0.0, 0.0, 32.867]], "sites_fractional": [["Ga", 0.9428, 0.9746, 0.4872], ["Ga", 0.3071, 0.2593, 0.4729], ["Ga", 0.0368, 0.4948, 0.465], ["Ga", 0.2088, 0.732, 0.4726], ["Ga", 0.5486, 0.0126, 0.4678], ["Ga", 0.7295, 0.2315, 0.4518], ["Ga", 0.4922, 0.4914, 0.4622], ["Ga", 0.7847, 0.7456, 0.4648], ["Sb", 0.1484, 0.3551, 0.4241], ["Sb", 0.3863, 0.1079, 0.4241], ["Sb", 0.1116, 0.8828, 0.4273], ["Sb", 0.3657, 0.6319, 0.4245], ["Sb", 0.6269, 0.3851, 0.4145], ["Sb", 0.8841, 0.1107, 0.4228], ["Sb", 0.6392, 0.862, 0.4221], ["Sb", 0.8945, 0.6117, 0.4167], ["Ga", 0.003, 0.2457, 0.3758], ["Ga", 0.245, 0.993, 0.3767], ["Ga", 0.0087, 0.7557, 0.3741], ["Ga", 0.2514, 0.4996, 0.375], ["Ga", 0.4965, 0.247, 0.3743], ["Ga", 0.7534, 0.9979, 0.3738], ["Ga", 0.4984, 0.7482, 0.3753], ["Ga", 0.7558, 0.5049, 0.3709], ["Sb", 0.125, 0.125, 0.3267], ["Sb", 0.375, 0.375, 0.3267], ["Sb", 0.125, 0.625, 0.3267], ["Sb", 0.375, 0.875, 0.3267], ["Sb", 0.625, 0.125, 0.3267], ["Sb", 0.875, 0.375, 0.3267], ["Sb", 0.625, 0.625, 0.3267], ["Sb", 0.875, 0.875, 0.3267], ["Ga", 0.0, 0.0, 0.28], ["Ga", 0.25, 0.25, 0.28], ["Ga", 0.0, 0.5, 0.28], ["Ga", 0.25, 0.75, 0.28], ["Ga", 0.5, 0.0, 0.28], ["Ga", 0.75, 0.25, 0.28], ["Ga", 0.5, 0.5, 0.28], ["Ga", 0.75, 0.75, 0.28], ["Sb", 0.125, 0.375, 0.2334], ["Sb", 0.375, 0.125, 0.2334], ["Sb", 0.125, 0.875, 0.2334], ["Sb", 0.375, 0.625, 0.2334], ["Sb", 0.625, 0.375, 0.2334], ["Sb", 0.875, 0.125, 0.2334], ["Sb", 0.625, 0.875, 0.2334], ["Sb", 0.875, 0.625, 0.2334], ["Ga", 0.0, 0.25, 0.1867], ["Ga", 0.25, 0.0, 0.1867], ["Ga", 0.0, 0.75, 0.1867], ["Ga", 0.25, 0.5, 0.1867], ["Ga", 0.5, 0.25, 0.1867], ["Ga", 0.75, 0.0, 0.1867], ["Ga", 0.5, 0.75, 0.1867], ["Ga", 0.75, 0.5, 0.1867], ["Sb", 0.125, 0.125, 0.14], ["Sb", 0.375, 0.375, 0.14], ["Sb", 0.125, 0.625, 0.14], ["Sb", 0.375, 0.875, 0.14], ["Sb", 0.625, 0.125, 0.14], ["Sb", 0.875, 0.375, 0.14], ["Sb", 0.625, 0.625, 0.14], ["Sb", 0.875, 0.875, 0.14], ["Ga", 0.996, 0.004, 0.0952], ["Ga", 0.2441, 0.257, 0.0908], ["Ga", 0.9928, 0.5111, 0.0885], ["Ga", 0.245, 0.7554, 0.0923], ["Ga", 0.4901, 0.0082, 0.0893], ["Ga", 0.7426, 0.2558, 0.0948], ["Ga", 0.4939, 0.5044, 0.0958], ["Ga", 0.747, 0.7516, 0.0907], ["Sb", 0.1266, 0.3899, 0.0412], ["Sb", 0.3537, 0.1361, 0.0373], ["Sb", 0.114, 0.8808, 0.0445], ["Sb", 0.3717, 0.6261, 0.0479], ["Sb", 0.6071, 0.3759, 0.0493], ["Sb", 0.8691, 0.1296, 0.0524], ["Sb", 0.6148, 0.8753, 0.0441], ["Sb", 0.8624, 0.6339, 0.0367], ["Ga", 0.9974, 0.2495, 0.0049], ["Ga", 0.1812, 0.0479, 0.9949], ["Ga", 0.9616, 0.8, 0.991], ["Ga", 0.2738, 0.4996, 0.9924], ["Ga", 0.4569, 0.2989, 0.9973], ["Ga", 0.7646, 0.9859, 0.0053], ["Ga", 0.507, 0.7296, 0.9983], ["Ga", 0.6932, 0.5201, 0.0009], ["O", 0.1346, 0.094, 0.759], ["Zr", 0.614, 0.9075, 0.6878], ["O", 0.8703, 0.3236, 0.7285], ["O", 0.0824, 0.2834, 0.6991], ["Y", 0.6963, 0.4651, 0.8097], ["Y", 0.2212, 0.8078, 0.9537], ["Y", 0.8218, 0.906, 0.7511], ["O", 0.1428, 0.9921, 0.6809], ["Y", 0.8489, 0.3903, 0.9148], ["Zr", 0.429, 0.378, 0.5414], ["O", 0.7552, 0.4344, 0.5709], ["O", 0.2878, 0.803, 0.8936], ["O", 0.8774, 0.9181, 0.9768], ["O", 0.5172, 0.4046, 0.7989], ["O", 0.4566, 0.11, 0.7853], ["O", 0.7672, 0.7331, 0.5919], ["O", 0.9266, 0.0072, 0.8867], ["O", 0.6926, 0.4996, 0.7401], ["O", 0.3274, 0.2692, 0.7431], ["Zr", 0.0279, 0.6941, 0.7196], ["O", 0.7244, 0.0807, 0.9642], ["O", 0.8919, 0.8267, 0.4954], ["Y", 0.1567, 0.1666, 0.6534], ["Y", 0.6594, 0.7863, 0.8356], ["O", 0.1425, 0.4946, 0.6083], ["Zr", 0.6203, 0.1382, 0.921], ["Y", 0.2056, 0.9306, 0.5616], ["O", 0.0035, 0.744, 0.5712], ["O", 0.9895, 0.8665, 0.7304], ["Y", 0.0469, 0.5939, 0.9142], ["O", 0.5209, 0.8928, 0.8343], ["O", 0.5203, 0.7167, 0.5719], ["Y", 0.5572, 0.3865, 0.9079], ["O", 0.9757, 0.7452, 0.659], ["O", 0.4069, 0.7686, 0.9582], ["O", 0.5401, 0.0078, 0.9165], ["O", 0.9026, 0.9952, 0.6089], ["O", 0.6622, 0.0224, 0.6004], ["O", 0.1298, 0.072, 0.5955], ["Zr", 0.2991, 0.4651, 0.6256], ["O", 0.324, 0.5083, 0.7642], ["Y", 0.3695, 0.6263, 0.9085], ["O", 0.0096, 0.2455, 0.5327], ["Y", 0.4297, 0.5659, 0.8156], ["O", 0.6146, 0.6387, 0.9766], ["O", 0.8674, 0.4941, 0.7971], ["O", 0.7672, 0.2762, 0.5041], ["O", 0.8365, 0.0799, 0.7605], ["O", 0.6496, 0.555, 0.6275], ["O", 0.0196, 0.4339, 0.8736], ["O", 0.6506, 0.0815, 0.6883], ["Y", 0.8925, 0.1126, 0.9391], ["O", 0.5382, 0.25, 0.9535], ["O", 0.6417, 0.8527, 0.7487], ["Y", 0.8283, 0.1026, 0.8331], ["O", 0.2674, 0.2952, 0.6118], ["O", 0.3862, 0.4148, 0.971], ["O", 0.5648, 0.9819, 0.5222], ["Y", 0.9808, 0.9319, 0.665], ["O", 0.4608, 0.5035, 0.8801], ["O", 0.5505, 0.2378, 0.8686], ["O", 0.1592, 0.6537, 0.6867], ["O", 0.8549, 0.6683, 0.7249], ["O", 0.3293, 0.6321, 0.6165], ["O", 0.439, 0.7169, 0.7726], ["Y", 0.5278, 0.9036, 0.5791], ["Y", 0.1227, 0.6812, 0.6217], ["O", 0.4968, 0.2638, 0.6535], ["O", 0.0421, 0.7625, 0.9438], ["Y", 0.4596, 0.8692, 0.8958], ["O", 0.031, 0.5338, 0.743], ["O", 0.827, 0.1997, 0.582], ["O", 0.6252, 0.6269, 0.8074], ["Y", 0.3689, 0.6392, 0.5503], ["Y", 0.1461, 0.345, 0.5641], ["O", 0.8132, 0.9018, 0.8185], ["O", 0.5521, 0.7187, 0.8892], ["O", 0.1437, 0.7327, 0.7669], ["Y", 0.0329, 0.5295, 0.8124], ["O", 0.9028, 0.2884, 0.9642], ["Zr", 0.8579, 0.4952, 0.7328], ["Y", 0.4601, 0.1524, 0.7065], ["Y", 0.1883, 0.3945, 0.7358], ["Zr", 0.7734, 0.0919, 0.6423], ["O", 0.282, 0.9429, 0.7959], ["O", 0.2903, 0.6238, 0.849], ["O", 0.6317, 0.1359, 0.4742], ["O", 0.7686, 0.1816, 0.8925], ["O", 0.4175, 0.3648, 0.4775], ["O", 0.2941, 0.4716, 0.5511], ["Y", 0.7278, 0.2117, 0.7291], ["O", 0.2656, 0.7708, 0.5238], ["O", 0.7473, 0.2583, 0.6564], ["Y", 0.9299, 0.8376, 0.8673], ["Y", 0.9535, 0.6497, 0.5219], ["O", 0.4603, 0.4508, 0.5996], ["O", 0.1192, 0.3716, 0.7978], ["O", 0.0445, 0.6763, 0.8548], ["Y", 0.2758, 0.1341, 0.7926], ["Zr", 0.5447, 0.2391, 0.806], ["O", 0.3308, 0.1072, 0.6606], ["O", 0.0338, 0.2621, 0.611], ["Y", 0.9876, 0.1815, 0.7463], ["O", 0.0622, 0.1279, 0.9789], ["O", 0.5108, 0.5228, 0.5191], ["Y", 0.4021, 0.1767, 0.605], ["O", 0.0932, 0.9051, 0.8509], ["Y", 0.3189, 0.9262, 0.6578], ["O", 0.202, 0.8394, 0.6156], ["Y", 0.704, 0.6196, 0.9146], ["Zr", 0.9846, 0.1132, 0.5685], ["Y", 0.1147, 0.0454, 0.8887], ["O", 0.5381, 0.2607, 0.5663], ["O", 0.7886, 0.929, 0.6797], ["O", 0.8759, 0.4941, 0.6698], ["O", 0.4979, 0.8545, 0.6441], ["O", 0.9687, 0.4649, 0.5174], ["Y", 0.621, 0.3654, 0.6199], ["O", 0.0163, 0.1999, 0.897], ["Zr", 0.0694, 0.282, 0.8492], ["Y", 0.7996, 0.6595, 0.6535], ["O", 0.4743, 0.591, 0.7022], ["Y", 0.6871, 0.122, 0.5398], ["O", 0.7037, 0.2267, 0.801], ["O", 0.6494, 0.736, 0.6796], ["O", 0.9605, 0.2056, 0.8142], ["O", 0.7832, 0.7436, 0.8802], ["Y", 0.5125, 0.663, 0.6411], ["O", 0.1044, 0.6237, 0.4857], ["O", 0.3, 0.2572, 0.53], ["O", 0.9182, 0.1242, 0.6774], ["Y", 0.4485, 0.4123, 0.7283], ["O", 0.3032, 0.8397, 0.7152], ["O", 0.1969, 0.1724, 0.8499], ["O", 0.3722, 0.9913, 0.5862], ["O", 0.4757, 0.9743, 0.7117], ["Y", 0.4463, 0.9029, 0.7739], ["O", 0.0477, 0.9871, 0.529], ["O", 0.8836, 0.558, 0.9283], ["Y", 0.9244, 0.3193, 0.6602], ["Y", 0.1625, 0.9203, 0.7446], ["O", 0.7063, 0.4584, 0.8753], ["O", 0.2055, 0.9818, 0.9443], ["Y", 0.2006, 0.7761, 0.833], ["O", 0.3033, 0.4465, 0.6852], ["O", 0.6951, 0.4484, 0.9513], ["Y", 0.8636, 0.8631, 0.566], ["Zr", 0.8636, 0.3389, 0.543], ["O", 0.5642, 0.2701, 0.7391], ["O", 0.2208, 0.59, 0.9489], ["Y", 0.3087, 0.6627, 0.7267], ["Y", 0.6071, 0.6637, 0.7401], ["O", 0.7699, 0.6533, 0.5094], ["Y", 0.6673, 0.6005, 0.5599], ["O", 0.8421, 0.0275, 0.5283]]}, "definitions": "The barrier for holes is the channel's valence edge less the insulator's, and that for electrons is the insulator's conduction edge less the channel's. By our own rule, the glass's valence edge passes over one filled level for every 20 anions, which in oxides usually puts it 0.2 to 0.7 eV under the highest, and with nitrogen can put it further. Its conduction edge passes over up to as many empty levels that are spread over fewer than ten atoms.", "run_times": ["r²SCAN and HSE06 on the channel's crystal in our DFT code (8 atoms): 64 s on 16 vCPUs (AMD EPYC).", "melt, quench and vibrations of the glass with PET-MAD, 6 runs (104 atoms): 812 to 2,100 s each on 4 vCPUs (AMD EPYC, Intel Xeon).", "r²SCAN relaxation of the glass in our DFT code, 6 runs (104 atoms): 89 to 534 s each on 16 vCPUs (AMD EPYC).", "levels of the glass in our DFT code, once with HSE06 and twice with dielectric-dependent PBE0, 6 runs (104 atoms): 220 to 393 s each on 16 vCPUs (AMD EPYC).", "melt and quench of the insulator on the channel with PET-MAD, 10 runs (243 atoms): 557 to 1,540 s each on 16 vCPUs (AMD EPYC, Intel Xeon).", "r²SCAN relaxation of the stack in our DFT code, 10 runs (243 atoms): 307 to 1,612 s each on 16 vCPUs (AMD EPYC, Intel Xeon)."]}